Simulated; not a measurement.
{"formula": "Nd12Re5C15", "space_group": "P-62m", "property": "orbital make-up of the electronic states", "method": {"name": "r²SCAN, with Löwdin's projections of the states", "program": "our DFT code", "known_error": "In our tests on 61 crystals, our DFT code and VASP agreed within 0.05 eV on a centre and 1 point on a share nine times in ten, but another choice of orbitals often changes a share by 10 to 60% of itself, and typically moves a centre by 0.1 eV, or by 0.3 for an early metal's d and 0.7 for a metal's p."}, "notes": ["Our DFT code projects the states on free atoms' orbitals, made orthogonal by Löwdin's method, and our own script averages over energy, so counts and shares are approximate.", "A shell's centre is the mean energy of the middle 80% of its filled states, over all its element's atoms, and its marks are the means around their 10% and 90% points. Its count includes its share of the bonds, so a formally empty shell has one too.", "Energies are from the Fermi level, and states are counted down to −12 eV, or −17 for Nd 5d and C 2p. A shell may have gaps between its marks, so its centre is a mean and needn't be a level. Weight in a distant band can pull a mark far out, and the centre too.", "Densities of states are of both spins, and are converged to about 5%, except beside narrow peaks and in dips. Those at the Fermi level are averaged over about 0.1 eV, so beside a steep edge they take in its tail.", "The rest of the states lies in shells that aren't named, such as most elements' outer s, or in no orbital, as between the atoms. Most metals' empty p shells aren't projected on, so their neighbours' counts and shares take in part of that weight.", "The d shell of Nd is wide enough to take in part of the neighbours' states, so its weight in the filled states and at the Fermi level can be too high.", "These states are calculated without spin–orbit coupling, which would split Re 5d.", "The remaining notes are on the crystal's structure and ground state.", "Nd is calculated as trivalent, with its 4f electrons held in the core, so their moment and levels are left out. Its PAW file is pslibrary's, regenerated with an added f projector that was set by agreement with VASP.", "The ground state's values with spin–orbit coupling are our DFT code's without it, plus the changes that VASP finds in r²SCAN, since our DFT code can't add it with our PAW files that hold 4f electrons in the core."], "structure": {"cell": {"a": 11.004, "c": 5.349}, "sites": [["Nd", "3f", 0.2057, 0, 0], ["Nd", "3f", 0.5777, 0, 0], ["Nd", "6k", 0.1867, 0.4573, 0.5], ["Re", "2c", "1/3", "2/3", 0], ["Re", "3g", 0.847, 0, 0.5], ["C", "3g", 0.2058, 0, 0.5], ["C", "3g", 0.5496, 0, 0.5], ["C", "3g", 0.6722, 0, 0.5], ["C", "6j", 0.1901, 0.4757, 0]], "relaxed_in": "r²SCAN", "starting_structure": "a calculated one from the Materials Project"}, "values": {"filled_shells": {"Nd 5d": {"electrons_per_atom": 2.0, "centre_eV": -3.0, "lower_mark_eV": null, "upper_mark_eV": -0.8}, "Re 5d": {"electrons_per_atom": 5.6, "centre_eV": -3.45, "lower_mark_eV": -7.6, "upper_mark_eV": -1.3}, "C 2p": {"electrons_per_atom": 3.2, "centre_eV": -3.69, "lower_mark_eV": -6.5, "upper_mark_eV": -1.5}}, "states_at_the_fermi_level_per_eV_per_atom": 0.21, "mean_states_per_eV_per_atom_in_ranges_from_the_fermi_level": {"−1.5 to 0 eV": 0.31, "−0.3 to 0 eV": 0.12, "0 to 0.3 eV": 0.33, "0 to 1.5 eV": 0.43}, "shares_at_the_fermi_level_percent": {"Nd 5d": 59, "C 2p": 18, "Re 5d": 16, "the rest": 7}, "states_at_the_fermi_level_per_eV_per_atom_of_its_element": {"Nd 5d": 0.32, "Re 5d": 0.22, "C 2p": 0.078}}, "ground_state": {"method": "r²SCAN", "program": "our DFT code", "energy_above_hull_meV_per_atom": 0, "magnetic_order_without_4f_moments": "none"}, "notes_on_the_results": {"notes": ["Part of Nd 5d lies far down, among the s bands, which pull its lower mark down to −8.3 eV, so that isn't given as a value.", "Within 1.5 eV of the Fermi level the density of states, per eV and atom and averaged over about 0.1 eV, is highest (0.70) at −1.40 eV. It stays above half of that from −2.83 to −1.12 eV, which reaches beyond those 1.5 eV. Within 1.5 eV of the Fermi level it is lowest (0.11) at −0.15 eV."]}, "run_times": {"this_property": ["Our DFT code, r²SCAN single point with density of states (32 atoms, 112 k-points, 588-point k-mesh for the density of states): 2.4 min on 16 vCPUs (AMD EPYC)."]}}